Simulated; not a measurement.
{"formula": "MgAl2O4", "space_group": "Cm", "property": "spin–orbit splittings at the band edges", "method": {"name": "r²SCAN with spin–orbit coupling", "program": "dft", "known_error": "In our tests on 11 semiconductors with no atom heavier than tellurium, r²SCAN's split-off energies were typically 5% under the measured ones (in Carrier and Wei, arXiv:cond-mat/0403409), while its gaps are usually too narrow, and its spin splittings have had only one test against measurement (Sakano et al., arXiv:1205.3005)."}, "notes": ["The bands, and so the gap, were made self-consistent with spin–orbit coupling, with no atom moved.", "Coordinates of k are in the reciprocal axes of the conventional cell.", "The remaining notes are on the crystal's structure and ground state.", "The gap in r²SCAN is typically 20 to 30% too narrow, by our tests."], "structure": {"cell": {"a": 9.89, "b": 5.697, "c": 19, "beta": 100.12}, "sites": [["Mg", "2a", 0, 0, 0], ["Mg", "2a", 0.0294, 0, 0.5908], ["Mg", "2a", 0.2172, 0, 0.1574], ["Mg", "2a", 0.2772, 0, 0.3383], ["Mg", "2a", 0.3737, 0, 0.6228], ["Mg", "2a", 0.4706, 0, 0.9031], ["Mg", "2a", 0.6214, 0, 0.3713], ["Mg", "2a", 0.7809, 0, 0.8475], ["Al", "2a", 0.1256, 0, 0.8758], ["Al", "2a", 0.2474, 0, 0.7497], ["Al", "2a", 0.4938, 0, 0.499], ["Al", "2a", 0.5237, 0, 0.093], ["Al", "2a", 0.7183, 0, 0.6567], ["Al", "2a", 0.7457, 0, 0.2491], ["Al", "2a", 0.8717, 0, 0.1269], ["Al", "2a", 0.968, 0, 0.4097], ["Al", "4b", 0.2463, 0.2453, 0.999], ["Al", "4b", 0.2504, 0.2436, 0.499], ["Al", "4b", 0.4972, 0.249, 0.2489], ["Al", "4b", 0.5012, 0.2541, 0.75], ["O", "2a", 0.0404, 0, 0.1913], ["O", "2a", 0.0646, 0, 0.696], ["O", "2a", 0.1922, 0, 0.0539], ["O", "2a", 0.1968, 0, 0.5531], ["O", "2a", 0.2998, 0, 0.9404], ["O", "2a", 0.3126, 0, 0.443], ["O", "2a", 0.4326, 0, 0.797], ["O", "2a", 0.4448, 0, 0.3005], ["O", "2a", 0.56, 0, 0.6913], ["O", "2a", 0.5597, 0, 0.1885], ["O", "2a", 0.6845, 0, 0.557], ["O", "2a", 0.6903, 0, 0.0632], ["O", "2a", 0.805, 0, 0.4417], ["O", "2a", 0.8064, 0, 0.9516], ["O", "2a", 0.9349, 0, 0.3117], ["O", "2a", 0.9539, 0, 0.809], ["O", "4b", 0.0657, 0.2606, 0.4418], ["O", "4b", 0.0776, 0.2301, 0.9368], ["O", "4b", 0.1737, 0.2706, 0.3005], ["O", "4b", 0.1779, 0.222, 0.8082], ["O", "4b", 0.3152, 0.2449, 0.6912], ["O", "4b", 0.3208, 0.2816, 0.1922], ["O", "4b", 0.4244, 0.259, 0.0657], ["O", "4b", 0.4264, 0.23, 0.553]], "relaxed_in": "r²SCAN", "starting_structure": "a calculated one from the Materials Project"}, "values": {"r²SCAN_gap_without_the_coupling_eV": 5.47, "r²SCAN_gap_with_the_coupling_eV": 5.46, "valence_top_at": "near k = (0, 0.17, 0.5)", "conduction_bottom_at": "Γ", "valence_spin_splitting_meV": 13, "conduction_spin_splitting_meV": 0, "conduction_spin_splitting_coefficient_α_eV_Å": "under 0.05"}, "ground_state": {"method": "r²SCAN", "program": "dft", "energy_above_hull_meV_per_atom": 25, "magnetic_order": "none"}, "notes_on_the_results": {"notes": ["Without the coupling, neither edge is a threefold level that lies clear of the other bands, so no split-off energy is given.", "Spins at the valence edge: the band's two branches lie 13 meV apart. The edge lies 0.184 Å⁻¹ from the zone-boundary point k = (0, 0, 0.5), where time reversal makes them meet, and 39 meV higher than the band there. That is more than the splitting, so the edge has been moved by something else, and no linear coefficient describes it. Close to that point the band's branches part by 2αk, with α of 0.46 eV Å along [0 1 0] and next to nothing across it, which doesn't count as the edge's.", "Spins at the conduction edge: the band's two branches lie within 1 meV of each other. Near Γ they have no splitting that is linear in k, or one with a coefficient under 0.05 eV Å.", "The remaining notes are on the crystal's structure and ground state.", "The crystal lies 25 meV per atom above another structure of this formula, a measured one (COD 9005807) in space group Fd-3m."]}, "run_times": {"this_property": ["r²SCAN+SOC single point with band energies (56 atoms, 16 k-points, with a search for the band edges over many further k-points): 3.5 min on 16 vCPUs (Intel Xeon)."]}}